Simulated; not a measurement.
{"formula": "In4Se3S", "space_group": "Pmn2_1", "property": "phonon spectrum", "method": {"name": "harmonic phonons by finite displacements in r²SCAN+rVV10", "program": "Our DFT code for the forces and phonopy 4.13 for the interpolation, with our own scripts for the force constants and sums", "known_error": "In our tests of r²SCAN, 11 of 136 crystals with a measured structure had an imaginary mode, and in 7 crystals whose lowest mode was at 20i to 73i cm⁻¹, VASP's lay within 9 cm⁻¹ of it."}, "notes": ["The force constants are from frozen waves at 8 distinct wavevectors, on a superlattice that is at least 13 Å across.", "The LO–TO splitting is from Born charges and ε∞ found by perturbation theory in our DFT code with r²SCAN.", "The optical frequencies at Γ are without the shift of the longitudinal modes.", "The zone's boundary is listed only where a wave doubles the cell.", "The dispersion's lines are in the reciprocal axes of the conventional cell, and run from Γ up to the wave that doubles the primitive cell. A point with * is interpolated, which is least sure for the lowest branches, and can make a real mode imaginary. At ζ = 0 the longitudinal modes have their shift for that direction.", "A negative frequency is an imaginary one.", "Wavevectors q are in the reciprocal axes of the conventional cell."], "caution": "Some of these results are doubtful; see the notes after them.", "structure": {"cell": {"a": 8.014, "b": 9.807, "c": 6.536}, "sites": [["In", "2a", 0, 0.1544, 0], ["In", "2a", 0, 0.8393, 0.4687], ["In", "4b", 0.2473, 0.6284, 0.9502], ["Se", "2a", 0, 0.2225, 0.5519], ["Se", "4b", 0.2502, 0.6271, 0.5495], ["S", "2a", 0, 0.762, 0.0514]], "relaxed_in": "r²SCAN+rVV10", "starting_structure": "a calculated one from the Alexandria database"}, "values": {"has_imaginary_modes": true, "most_imaginary_frequency_cm-1": -14, "most_imaginary_at": "q = (0, 1/2, 0)", "highest_frequency_cm-1": 324, "optical_frequencies_at_gamma_cm-1": [15, 17, 32, 36, 36, 37, 40, 43, 46, 50, 51, 53, 61, 69, 75, 76, 87, 93, 95, 95, 97, 98, 101, 102, 105, 119, 126, 139, 140, 164, 171, 187, 190, 192, 198, 198, 200, 207, 209, 214, 222, 275, 277, 310, 313], "highest_longitudinal_frequency_at_gamma_cm-1": 323, "frequencies_at_zone_boundary_cm-1": {"q = (0, 1/2, 0)": [-14, -12, 19, 24, 28, 28, 38, 38, 39, 42, 44, 47, 52, 53, 55, 65, 69, 75, 76, 85, 93, 95, 95, 97, 98, 100, 102, 108, 119, 124, 139, 139, 164, 173, 185, 190, 192, 198, 199, 200, 208, 209, 216, 231, 278, 284, 310, 313], "q = (1/2, 0, 0)": [-8, -8, 24, 24, 32, 32, 40, 40, 44, 44, 52, 52, 57, 57, 68, 68, 71, 71, 83, 83, 89, 89, 92, 92, 99, 99, 113, 113, 119, 119, 135, 135, 166, 166, 185, 185, 194, 194, 204, 204, 212, 212, 213, 213, 275, 275, 322, 322], "q = (0, 1/2, 1/2)": [17, 17, 33, 33, 36, 36, 37, 37, 38, 38, 50, 50, 52, 52, 52, 52, 62, 62, 81, 81, 97, 97, 102, 102, 104, 104, 113, 113, 126, 126, 154, 154, 179, 179, 180, 180, 198, 198, 204, 204, 209, 209, 219, 219, 281, 281, 311, 311], "q = (0, 0, 1/2)": [22, 22, 28, 28, 32, 32, 36, 36, 36, 36, 46, 46, 51, 51, 54, 54, 65, 65, 80, 80, 97, 97, 101, 101, 105, 105, 113, 113, 128, 128, 156, 156, 179, 179, 181, 181, 198, 198, 206, 206, 208, 208, 216, 216, 281, 281, 311, 311], "q = (1/2, 1/2, 0)": [22, 22, 24, 24, 33, 33, 41, 41, 46, 46, 53, 53, 58, 58, 66, 66, 72, 72, 82, 82, 88, 88, 92, 92, 102, 102, 111, 111, 116, 116, 135, 135, 166, 166, 184, 184, 194, 194, 204, 204, 212, 212, 216, 216, 276, 276, 320, 320], "q = (1/2, 0, 1/2)": [23, 23, 25, 25, 37, 37, 40, 40, 48, 48, 50, 50, 55, 55, 58, 58, 72, 72, 83, 83, 96, 96, 98, 98, 109, 109, 112, 112, 120, 120, 153, 153, 173, 173, 181, 181, 197, 197, 206, 206, 208, 208, 214, 214, 277, 277, 318, 318], "q = (1/2, 1/2, 1/2)": [28, 28, 30, 30, 37, 37, 41, 41, 50, 50, 50, 50, 54, 54, 58, 58, 71, 71, 84, 84, 98, 98, 99, 99, 108, 108, 111, 111, 119, 119, 151, 151, 173, 173, 182, 182, 198, 198, 206, 206, 210, 210, 215, 215, 278, 278, 317, 317]}, "dispersion_cm-1": {"(ζ, 0, 0)": {"ζ = 0": [0, 0, 0, 15, 17, 32, 36, 36, 37, 40, 43, 46, 50, 51, 53, 61, 69, 75, 75, 87, 93, 95, 95, 97, 101, 101, 105, 108, 119, 126, 139, 140, 164, 171, 187, 190, 195, 198, 198, 200, 209, 214, 215, 222, 275, 277, 313, 323], "ζ = 1/4*": [-10, 9, 15, 25, 31, 32, 37, 40, 41, 46, 49, 51, 52, 53, 55, 61, 69, 75, 77, 85, 91, 93, 94, 98, 100, 100, 106, 111, 118, 125, 137, 138, 164, 169, 185, 189, 192, 196, 201, 202, 210, 213, 214, 218, 275, 276, 316, 324], "ζ = 1/3*": [-11, 7, 17, 29, 29, 36, 36, 39, 41, 47, 49, 53, 56, 56, 60, 62, 70, 74, 78, 84, 90, 92, 93, 96, 99, 100, 108, 114, 117, 124, 136, 137, 165, 168, 185, 187, 192, 195, 202, 203, 211, 212, 214, 216, 274, 275, 319, 324], "ζ = 1/2": [-8, -8, 24, 24, 32, 32, 40, 40, 44, 44, 52, 52, 57, 57, 68, 68, 71, 71, 83, 83, 89, 89, 92, 92, 99, 99, 113, 113, 119, 119, 135, 135, 166, 166, 185, 185, 194, 194, 204, 204, 212, 212, 213, 213, 275, 275, 322, 322]}, "(0, ζ, 0)": {"ζ = 0": [0, 0, 0, 15, 17, 32, 36, 36, 37, 40, 43, 46, 50, 51, 53, 61, 69, 75, 76, 88, 93, 95, 97, 98, 99, 101, 102, 110, 119, 126, 139, 140, 164, 171, 187, 190, 192, 198, 198, 200, 207, 209, 214, 231, 275, 286, 310, 313], "ζ = 1/4*": [-10, -8, 19, 19, 20, 29, 37, 37, 39, 40, 44, 48, 50, 53, 53, 62, 69, 74, 77, 87, 92, 95, 97, 98, 98, 101, 102, 109, 119, 125, 139, 140, 164, 172, 186, 190, 192, 198, 199, 200, 208, 209, 215, 231, 276, 285, 310, 313], "ζ = 1/2": [-14, -12, 19, 24, 28, 28, 38, 38, 39, 42, 44, 47, 52, 53, 55, 65, 69, 75, 76, 85, 93, 95, 95, 97, 98, 100, 102, 108, 119, 124, 139, 139, 164, 173, 185, 190, 192, 198, 199, 200, 208, 209, 216, 231, 278, 284, 310, 313]}, "(0, 0, ζ)": {"ζ = 0": [0, 0, 0, 15, 17, 32, 36, 36, 37, 40, 43, 46, 51, 51, 53, 62, 69, 75, 76, 87, 93, 95, 95, 97, 98, 102, 105, 111, 121, 126, 140, 157, 164, 173, 187, 190, 192, 198, 200, 207, 208, 209, 217, 222, 277, 285, 310, 313], "ζ = 1/4*": [14, 17, 21, 22, 31, 33, 36, 37, 37, 38, 41, 43, 50, 51, 53, 56, 62, 76, 77, 84, 96, 97, 98, 98, 100, 104, 109, 114, 124, 127, 147, 157, 170, 175, 184, 188, 195, 200, 201, 208, 208, 209, 216, 219, 278, 283, 310, 312], "ζ = 1/2": [22, 22, 28, 28, 32, 32, 36, 36, 36, 36, 46, 46, 51, 51, 54, 54, 65, 65, 80, 80, 97, 97, 101, 101, 105, 105, 113, 113, 128, 128, 156, 156, 179, 179, 181, 181, 198, 198, 206, 206, 208, 208, 216, 216, 281, 281, 311, 311]}}, "density_of_states": {"bin_width_cm-1": 20, "percent_of_modes": [2, 14, 15, 7, 11, 10, 4, 3, 4, 8, 12, 1, 0, 3, 1, 4, 0], "percent_imaginary": 0.3}, "mean_frequency_cm-1": null, "zero_point_energy_meV_per_atom": null, "vibrational_entropy_J_per_K_mol_atoms": null, "isochoric_heat_capacity_J_per_K_mol_atoms": null}, "ground_state": {"method": "r²SCAN+rVV10", "program": "our DFT code", "energy_above_hull_meV_per_atom": 149, "magnetic_order": "none"}, "notes_on_the_results": {"notes": ["There are imaginary modes at 2 of the 8 wavevectors that were calculated. The lowest calculated mode is 14i cm⁻¹ at q = (0, 1/2, 0). It has 63% of its kinetic energy on In and 33% on Se, and moves the atoms mostly along a. So the crystal would probably distort at 0 K, unless zero-point motion prevents it. Heat can make such a structure stable, which harmonic phonons can't show.", "The sums over the modes don't count as values, since they need every mode to be real. With every imaginary mode, which is 0.3% of all, taken as a real one of the same size, the sums over the zone give a mean frequency of 122 cm⁻¹, a zero-point energy of 22.6 meV per atom, and at 298 K an entropy of 45.4 and a heat capacity of 24.0 J/(K·mol of atoms). The lowest gap in the spectrum runs from 128 to 135 cm⁻¹.", "The remaining notes are on the crystal's structure and ground state.", "At its size, the gap in r²SCAN+rVV10 is typically 20 to 40% too narrow, by our tests, and can be under half the real one."]}, "run_times": {"this_property": ["Our DFT code, r²SCAN+rVV10 single point, 119 runs: from 20 s (16 atoms, 128 k-points) to 4.6 min (32 atoms, 64 k-points) on 16 vCPUs, summing to 2.9 h.", "Our DFT code, r²SCAN DFPT permittivity and Born charges with their ground state (16 atoms, 54 k-points, further k-points of its own for the field's response): 82 s on 16 vCPUs (Intel Xeon).", "phonopy, phonon spectrum and thermal properties from given force constants (16 atoms): 2 s on 4 vCPUs (AMD EPYC).", "phonopy, phonon density of states from given force constants (16 atoms): 2 s on 4 vCPUs (AMD EPYC).", "phonopy, phonon dispersion from given force constants (16 atoms): 1 s on 4 vCPUs (AMD EPYC).", "Together these used 47 vCPU-hours."]}}